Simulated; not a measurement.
{"fragment": "Al(CH3)ClF", "formula": "AlCH3ClF", "face": "RuAl(110)", "about": "Part of a network of reactions for the thermal atomic layer deposition of RuAl on itself. The slab was cut from the crystal at rev-vdW-DF2's lattice (a = 2.993 Å), and is 6.3 Å thick, with its lowest 50% of atoms held and Al and Ru outermost. In rev-vdW-DF2 its surface energy is 42% above that of the lowest face that was tried, (100), at chemical potentials midway between those of the film's equilibria with its two neighbouring solids. In rev-vdW-DF2's tests of this slab with Cl, CO and an adatom, a finer k-mesh than the energies' moved an energy of adsorption by up to 0.007 eV (0.4%), a wider cell (where the site was the same) by 0.01 eV (0.6%), and more held layers by 0.05 eV (2.7%), where the percentages are of those energies' mean size. The clean slab has no moment in rev-vdW-DF2, but r²SCAN+rVV10 has a magnetic state that is 1 meV an atom lower, which isn't used.", "method": "Plane-wave PAW DFT. rev-vdW-DF2 made the structures and vibrations, from starts that learned potentials proposed, and r²SCAN+rVV10, optB88-vdW and RPBE are single points on those structures. optB88-vdW is close kin to rev-vdW-DF2, so their agreement shows little, and RPBE has no dispersion, so it binds large fragments too weakly. A star marks what is adsorbed. Each fragment is alone in its cell on a clean face, where a film that grows is crowded and rough. Energies are electronic, with no zero-point energy unless they say so. The slab is Al32Ru32, with its lowest 32 atoms held, in a cell of 1.01 nm² by 25 Å, with a dipole correction. Its k-mesh is 2×2 shifted for structures and 3×3 for energies, which are extrapolated from a Gaussian smearing of 0.2 eV. Each energy had a search for lower electronic states. rev-vdW-DF2's also tested for a magnet, and the other methods have spin only where it found one. Free molecules and solids were relaxed in rev-vdW-DF2 too, in cells and meshes of their own, and each method has one cutoff for them and the slab. Atoms count as bonded within 1.22 times the sum of their covalent radii plus 0.1 Å, and hollows of different stacking aren't told apart. Wavenumbers are with the slab held still, so by the reduced mass the stretch of a bond to one of its atoms is too low, by up to about half where that atom is much the lighter.", "search": "The learned potential PET-MAD relaxed 112 starts, which were made by docking it at random sites. It then tried 64 changes to the lowest. Another learned potential relaxed 144 more starts. DFT relaxed 5 of the proposed structures.", "known_errors": ["Against 9 binding energies of H, O and small molecules on Ru, Rh and Ir, derived from measurements, the mean absolute error was 0.33 eV (29% of the mean size) in rev-vdW-DF2, 0.49 (43%) in r²SCAN+rVV10, 0.33 (29%) in optB88-vdW and 0.29 (25%) in RPBE. In rev-vdW-DF2, all of them were too strong. RPBE's error is mostly that of NH₃ and two alkanes, which it binds too weakly or not at all. In rev-vdW-DF2, 7 differences between them of over 0.2 eV (0.61 on average) were 25% off, and 100% had the right sign. So rev-vdW-DF2 missed our pass mark (0.2 eV and 25%, with differences under 50% off and 85% right in sign). Trends between faces are barely tested. No measured case had a halogen, a precursor or a large ligand, or was on Mo or a compound.", "In all 26 whole reactions that were checked against tabulated enthalpies (of metal halides, carbonyls and RuO₄), all four methods put the way from the gaseous precursor to the film too far uphill, by a mean 1.6 to 1.9 eV a molecule (47% to 57% of the mean size). Their spread doesn't show this error, and how it's shared among the steps is unknown.", "A random 75 early fragments were searched again, about three times as hard and from another seed. In rev-vdW-DF2 that found a state over 0.1 eV lower (3% of a mean formation energy) in 6 of them, by at most 0.8 eV. The larger ones among them had had about 50 to 65 starts on PET-MAD, where later ones have 112."], "first_starts_that_became_something_else_on_PET-MAD": {"Al(CH3)F* + Cl*": 26, "AlF* + CH3* + Cl*": 11, "AlClF* + CH3*": 1}, "adsorption_energy_eV": {"reaction": "Al(CH3)ClF(g) → Al(CH3)ClF*", "rev-vdW-DF2": -1.95, "r²SCAN+rVV10": -2.2, "optB88-vdW": -1.96, "RPBE": -1.0, "range": "1.20 eV, 68% of their mean size (0.25 eV without RPBE)", "signs": "agree"}, "formation_energy_eV": {"reaction": "Al(solid) + CH4(g) + HCl(g) + HF(g) → Al(CH3)ClF* + 1.5 H2(g)", "rev-vdW-DF2": -3.74, "r²SCAN+rVV10": -3.99, "optB88-vdW": -4.02, "RPBE": -2.65, "range": "1.37 eV, 38% of their mean size (0.28 eV without RPBE)", "signs": "agree"}, "desorption": {"about": "Whole, by detailed balance with an ideal gas, assuming that every collision sticks with no barrier, on 15 sites a nm². It may react sooner. The adsorbate's atoms vibrate harmonically on a rigid slab, with imaginary modes and those under 50 cm⁻¹ raised to that, which understates the entropy of what is loosely bound.", "°C": [200, 300, 400], "rev-vdW-DF2_zero_point_change_on_adsorbing_eV": 0.01, "free_energy_of_adsorption_at_10_Pa_eV": {"rev-vdW-DF2": [-0.61, -0.34, -0.07], "r²SCAN+rVV10": [-0.86, -0.59, -0.33], "optB88-vdW": [-0.62, -0.35, -0.08], "RPBE": [0.34, 0.61, 0.87]}, "log10_rate_constant_per_s": {"rev-vdW-DF2": [-2.6, 0.9, 3.3], "r²SCAN+rVV10": [-5.3, -1.3, 1.4], "optB88-vdW": [-2.7, 0.8, 3.2], "RPBE": [7.5, 9.2, 10.4], "range": [12.8, 10.5, 9.0], "range_without_RPBE": [2.7, 2.2, 1.9]}}, "in_rev-vdW-DF2": {"bonded": "Al to 1 Al and 2 Ru; Cl to 1 Ru; F to 1 Al", "bonds_to_the_slab_Å": {"Al1–Ru(s)": [2.57, 2.76], "Al1–Al(s)": [2.77], "Cl6–Ru(s)": [2.51], "F7–Al(s)": [1.97]}, "own_bonds_Å": {"Al1–C2": 1.96, "C2–H3": 1.1, "C2–H4": 1.1, "C2–H5": 1.1, "Al1–Cl6": 2.27, "Al1–F7": 1.82}, "bader_charge_e": -0.16, "bader_charges_e": {"Al1": 2.17, "C2": -0.69, "H3": 0.01, "H4": 0.01, "H5": 0.01, "Cl6": -0.7, "F7": -0.95}, "work_function_eV": {"clean": 4.91, "with_it": 5.02}, "d_band_centre_of_the_bonded_atoms_when_clean_eV": -0.83, "largest_move_of_a_slab_atom_Å": 0.15, "wavenumbers_cm-1": "44 68 77 96 114 148 181 182 202 285 339 485 625 649 665 1154 1386 1401 2933 3013 3029", "poses_and_their_eV_above_it_on_the_structures_mesh": [["Al to 1 Al and 2 Ru; Cl to 1 Ru; F to 1 Al", 0.0], ["Al to 1 Al and 2 Ru; C to 1 Ru; Cl to 1 Ru", 0.08], ["Al to 1 Al and 2 Ru; Cl to 1 Ru", 0.23]], "structure_Å": "Al1 0.00 0.00 2.16; C2 -1.19 -0.50 3.63; H3 -2.01 0.23 3.72; H4 -0.62 -0.49 4.57; H5 -1.62 -1.50 3.49; Cl6 0.93 2.02 2.59; F7 1.55 -0.95 2.08; Al(s) 1.67 -0.87 0.12; Ru(s) 0.81 1.65 0.10; Ru(s) -0.98 -0.89 -0.05"}, "run_times": ["a search for a fragment's poses with the learned potential PET-MAD (71 atoms): 473 s on 16 vCPUs (Intel Xeon).", "relaxations with a learned potential, and not DFT (71 atoms): 24 s on one shared H100.", "rev-vdW-DF2 relaxation of a slab, 6 runs (64 to 71 atoms): 22 to 285 s each on 16 vCPUs (AMD EPYC, Intel Xeon).", "rev-vdW-DF2 single point on a slab, with a search for lower electronic states, 4 runs (64 to 71 atoms): 15 to 765 s each on 16 vCPUs (AMD EPYC, Intel Xeon).", "r²SCAN+rVV10 single point on a slab, with a search for lower electronic states, 2 runs (64 to 71 atoms): 202 to 222 s each on 16 vCPUs (Intel Xeon).", "optB88-vdW single point on a slab, with a search for lower electronic states, 2 runs (64 to 71 atoms): 29 to 53 s each on 16 vCPUs (AMD EPYC, Intel Xeon).", "RPBE single point on a slab, with a search for lower electronic states, 2 runs (64 to 71 atoms): 24 to 46 s each on 16 vCPUs (AMD EPYC).", "rev-vdW-DF2 force constants of an adsorbate by finite differences in the DFT code, 2 runs (71 atoms): 140 to 217 s each on 16 vCPUs (AMD EPYC)."]}